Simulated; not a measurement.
{"formula": "TiOCl", "space_group": "Pmmn", "property": "the elastic constants, and the bulk, shear and Young's moduli", "method": {"name": "small strains, starting from the crystal as relaxed in LDA", "program": "our DFT code", "run_in": "LDA", "as_run": ["Our DFT code strained the relaxed crystal, in LDA."], "by_quantity": ["bulk modulus: LDA, Hill's mean"], "in_general": "The cell is strained slightly along each independent direction, its atoms are relaxed, and the elastic constants are read from the stresses, in the ground state's own method and magnetic order. The moduli are Hill's means for a dense polycrystal at 0 K. They say how a perfect crystal gives at first, and nothing of when it yields or breaks. Our DFT code, VASP or ABINIT gives the forces and stresses, and our own scripts fit the constants to them. Outside our DFT code they also relax the atoms, and they correct VASP's stress for its cutoff."}, "notes": ["Our DFT code strained the relaxed crystal, in LDA."], "caution": "Some of these results are doubtful; see the notes after them.", "values": {"bulk_modulus_in_GPa": 46, "shear_modulus_in_GPa": 35, "Young's_modulus_in_GPa": 84}, "structure": {"origin_choice": 2, "cell": {"a": 3.175, "b": 3.941, "c": 7.272}, "sites": [["Ti", "2a", 0.25, 0.25, 0.0926], ["O", "2b", 0.25, 0.75, 0.083], ["Cl", "2b", 0.25, 0.75, 0.6646]], "relaxed_in": "LDA", "starting_structure": "a measured one from the Crystallography Open Database"}, "notes_on_the_results": {"notes": ["Elastic constants in GPa (atoms relaxed under strains of about 2%, x along a and y in the plane of a and b): C₁₁ = 163, C₁₂ = 4.9, C₁₃ = 18.3, C₂₂ = 283, C₂₃ = 17.3, C₃₃ = 33.0, C₄₄ = 15.7, C₅₅ = 17.3, C₆₆ = 50.0.", "A polycrystal, by Hill's mean: bulk modulus 46.5 GPa, shear modulus 35.0 GPa, Young's modulus 83.9 GPa, Poisson's ratio 0.20. The crystal is so anisotropic that the mean is only a rough guide, since Reuss's and Voigt's bounds put the bulk modulus between 30.8 and 62.1 GPa and the shear modulus between 24.2 and 45.8 GPa.", "A strain moves atoms by up to 0.07 Å, so a constant may depend on the strain's size."]}, "run_times": {"this_calculation": ["Our DFT code, LDA relaxation in a fixed cell for the elastic constants, 7 runs (6 atoms, 3,570 k-points): from 27 s (3 steps) to 93 s (6 steps) on 16 vCPUs, summing to 5.5 min.", "Our DFT code, LDA single point for the elastic constants (6 atoms, 3,570 k-points): 33 s on 4 vCPUs (Intel Xeon).", "Together these used 91 vCPU-minutes."]}}